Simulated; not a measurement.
{"formula": "CrPaF6", "space_group": "I4/mmm", "property": "effective masses", "method": {"name": "r²SCAN+U without spin–orbit coupling or phonons, as the bare bands' conductivity masses, averaged over each edge's carriers at 300 K", "program": "The DFT code and BoltzTraP2 26.3.1"}, "notes": ["A carrier's mass is the harmonic mean over directions.", "The distance to the next band is the least at one k-point, among the states within 0.1 eV of the edge.", "A density-of-states mass is that of one band with both spins which would hold as many carriers.", "The moments are held in their order, which a real crystal may have lost at 300 K. Another order, even of nearly the same energy, can halve or double a heavy mass.", "Values are capped at 50 mₑ. A heavier mass is only rough, and the interpolation's noise can make it far too light.", "These masses can depend strongly on the U, and with the same U two codes differed by a quarter in one of our tests. Real carriers in such a crystal may hop as small polarons, which are left out.", "In reality an actinide's 5f bands are much changed by spin–orbit coupling and by correlation, which are left out, so the figures for any edge that is made of them are only a rough guide.", "Coordinates of k are in the reciprocal axes of the conventional cell.", "The remaining notes are on the crystal's structure and ground state.", "Few compounds of Pa have been made, so a missing competing phase is likelier than usual.", "A partly filled 5f shell has several states in r²SCAN, and a calculation can end in one that is up to 0.1 eV per atom above the lowest, with another gap and another ranking of the magnetic orders.", "r²SCAN puts the filled 5f levels of protactinium too high and the empty ones too low, so the real gap may be much wider than r²SCAN's, as it was by 1.5 to 2 eV in our tests of three dioxides.", "With spin–orbit coupling a gap in r²SCAN+U is usually too narrow, so it needn't be nearer the real one than the gap without.", "r²SCAN+U can choose the wrong magnetic order, or give one to a crystal that really has none."], "caution": "Some of these results are doubtful; see the notes after them.", "values": {"electron_mass_mₑ": 4.6, "electron_masses_by_direction_mₑ": {"in the ab plane": 17, "along c": 1.9}, "electron_density_of_states_mass_mₑ": 8.0, "effective_density_of_conduction_states_at_300_K_per_cm3": 5.7e+20, "conduction_bottom_at": "zone-boundary point k = (0.5, 0, 0.5)", "distance_to_the_next_conduction_band_of_its_spin_eV": 0.48, "distance_to_the_conduction_bottom_of_the_other_spin_eV": 0.69, "hole_mass_mₑ": "over 50", "hole_masses_by_direction_mₑ": {"in the ab plane": "over 50", "along c": "over 50"}, "hole_density_of_states_mass_mₑ": 32, "effective_density_of_valence_states_at_300_K_per_cm3": 4.5e+21, "valence_top_at": "zone-boundary point k = (0, 0, 1)", "distance_to_the_next_valence_band_of_its_spin_eV": 0.29, "distance_to_the_valence_top_of_the_other_spin_eV": "over 3"}, "structure": {"cell": {"a": 6.131, "c": 8.424}, "sites": [["Cr", "2a", 0, 0, 0], ["Pa", "2b", 0, 0, 0.5], ["F", "4e", 0, 0, 0.234], ["F", "8h", 0.2478, 0.2478, 0]], "relaxed_in": "r²SCAN+U (U = 1 eV on Cr)", "starting_structure": "a calculated one from the Alexandria database"}, "ground_state": {"method": "r²SCAN+U", "program": "dft", "energy_above_hull_meV_per_atom": 65, "magnetic_order": "ferromagnetic", "kind_of_order_is_decided_in_this_method": false}, "notes_on_the_results": {"notes": ["The valence band comes within 0.02 eV of its top at the zone-boundary point k = (0.5, 0, 0.5) too.", "Holes, whose edge lies at the zone-boundary point k = (0, 0, 1): 380 mₑ in the ab plane and 350 along c, with a harmonic mean of 370. Their band comes within 0.02 eV of that edge at the zone-boundary point k = (0.5, 0, 0.5), where the gap counts as direct. Their density-of-states mass, that of one band with both spins which would hold as many carriers as all their valleys do, is 32.0 mₑ. At the edge's own wavevector, the next band of its spin lies 0.40 eV lower. Among the states within 0.1 eV of the edge, that vertical distance falls to about 0.29 eV. The other spin's edge lies about 5.68 eV lower.", "The gap of these bands, 1.21 eV, is well under HSE06's, 3.39, so their edges may be other states than the real ones, or have other shapes.", "The remaining notes are on the crystal's structure and ground state.", "The lowest calculated mixture of competing phases rests on the fitted energy of Cr, with which that metal's compounds are usually off by 0.1 eV for each of its atoms, and seldom by over 0.3. Alloys and other metal-rich compounds of Cr are left out in r²SCAN+U, and one of them might lower the mixture.", "The ground state's moments on protactinium are the spins alone, without the orbital moments that spin–orbit coupling brings. The real moments on protactinium, and their order, may be quite different, or they may vanish.", "The magnetic order is undecided, since the lowest states are too close to rank with confidence.", "The gap depends on the order: in r²SCAN+U and on the same k-points, another state, with opposed spins and no net moment, has a gap that is 0.14 eV wider."], "on_the_method": {"known_error": "We have no test on magnets or on bands as narrow as its electrons' and holes', whose masses depend strongly on the functional and the U, and whose real carriers often hop as small polarons."}}, "run_times": {"this_property": ["r²SCAN+U single point with band energies (8 atoms, 6×6×6 k-mesh, bands at 40 k-points, spin-polarised): 50 s on 4 vCPUs (Intel Xeon).", "r²SCAN+U single point with band energies, 4 runs (8 atoms, 6×6×6 k-mesh, spin-polarised): from 22 s (bands at 210 k-points) to 36 s (bands at 320 k-points) on 16 vCPUs (Intel Xeon), summing to 1.8 min.", "BoltzTraP2, band interpolation and Boltzmann transport (8 atoms, 3 bands, 454 irreducible k-points): 8 s on 4 vCPUs (AMD EPYC).", "Together these used 32 vCPU-minutes."]}}